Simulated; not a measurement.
{"formula": "GdTa3O9", "space_group": "C2/m", "property": "Bader charges", "method": {"name": "r²SCAN, with Bader's analysis of the density", "program": "our DFT code", "known_error": "In our tests on over 100 crystals, our DFT code's and VASP's mean charges of an element differed by 0.01 e in the median, and by about 0.3 e at most, in perchlorates, where our DFT code's match a calculation with all the electrons."}, "notes": ["Sites are numbered by element in the order of the structure's list, and are given only where an element's atoms differ by 0.05 e or more.", "A Bader charge is not an oxidation state: in a salt it's usually smaller, and in an alloy it also counts how the atoms share the space.", "Our own script averages the atoms' charges, and gives any maximum of the density on a bond between two like atoms of a non-metal or metalloid to those atoms.", "The values leave out spin–orbit coupling.", "The remaining notes are on the crystal's structure and ground state.", "The gap in r²SCAN is typically 20 to 30% too narrow, by our tests.", "r²SCAN can choose the wrong magnetic order, or give one to a crystal that really has none."], "caution": "The crystal's structure or ground state is in some doubt; see the notes after the results.", "structure": {"cell": {"a": 12.458, "b": 7.551, "c": 6.496, "beta": 94.52}, "sites": [["Gd", "4i", 0.2324, 0, 0.5532], ["Ta", "4e", 0.25, 0.25, 0], ["Ta", "8j", 0.034, 0.2478, 0.2634], ["O", "4i", 0.0417, 0, 0.211], ["O", "4i", 0.2274, 0, 0.9182], ["O", "4i", 0.4265, 0, 0.689], ["O", "8j", 0.0901, 0.214, 0.5697], ["O", "8j", 0.0917, 0.2895, 0.953], ["O", "8j", 0.2086, 0.2129, 0.2823]], "relaxed_in": "r²SCAN", "starting_structure": "a calculated one from the Alexandria database"}, "values": {"mean_charges_e": {"Gd": 2.25, "Ta": 3.05, "O": -1.27}, "charges_of_unlike_sites_e": {"O1": -1.2, "O2": -1.28, "O3": -1.29, "O4": -1.25, "O5": -1.26, "O6": -1.3}, "mean_basin_volumes_Å3": {"Gd": 14.3, "Ta": 8.9, "O": 12.4}}, "ground_state": {"method": "r²SCAN", "program": "our DFT code", "energy_above_hull_meV_per_atom": 14, "magnetic_order": "antiferromagnetic"}, "notes_on_the_results": {"notes": ["The remaining notes are on the crystal's structure and ground state.", "The crystal lies 14 meV per atom above another structure of this formula, one from the Materials Project in space group P2_1/m."]}, "run_times": {"this_property": ["Our DFT code, r²SCAN single point with Bader charges (26 atoms, 120 k-points, spin-polarised): 98 s on 16 vCPUs (AMD EPYC)."]}}